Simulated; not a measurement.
{"step": "HCOO* → CO2* + H*", "covered_by": "F*, 14 in the cell, or 13.6 a nm²", "face": "Ir(111)", "about": "Part of a network of reactions for the thermal atomic layer deposition of Ir on itself. The slab was cut from the crystal at rev-vdW-DF2's lattice (a = 3.859 Å), and is 11.1 Å thick, with its lowest 67% of atoms held. In rev-vdW-DF2's tests of this slab with Cl, CO and an adatom, a finer k-mesh than the energies' moved an energy of adsorption by up to 0.02 eV (1.0%), a wider cell (where the site was the same) by 0.05 eV (2.3%), and more held layers by 0.06 eV (2.9%), where the percentages are of those energies' mean size.", "method": "Plane-wave PAW DFT in our DFT code. rev-vdW-DF2 made the structures and vibrations, from starts that learned potentials proposed, and r²SCAN+rVV10, optB88-vdW and RPBE are single points on those structures. optB88-vdW is close kin to rev-vdW-DF2, so their agreement shows little. RPBE has no dispersion, so it binds large fragments too weakly, to the slab and to each other. A star marks what is adsorbed. Energies are electronic, with no zero-point energy unless they say so. PET-MAD ran with D3 dispersion. The slab is Ir96, with its lowest 64 atoms held, in a cell of 1.03 nm² by 27.5 Å, with a dipole correction. Its k-mesh is 2×2 shifted for structures and 3×3 shifted for energies, which are extrapolated from a Gaussian smearing of 0.2 eV. Each energy had a search for lower electronic states. rev-vdW-DF2's also tested for a magnet, and the other methods have spin only where it found one. In a bond or a structure the slab's atoms are marked (s) and the layer's (l), and z is from the slab's highest atom under the layer alone. Atoms count as bonded within 1.22 times the sum of their covalent radii plus 0.1 Å, and hollows of different stacking aren't told apart. Wavenumbers are with the slab held still, so by the reduced mass the stretch of a bond to one of its atoms is too low, by up to about half where that atom is much the lighter. The layer is held still too, so the stretch of a heavy atom's bond to one of its light atoms can be several times too low. The layer's copies are spectators, and whatever the equation names is added to them. Every structure has that same count, which stay whole on the slab but are arranged anew, and its energy is taken against the layer alone, as its own search arranged it, which needn't be the lowest way. What is added can squeeze the spectators into the rest of a small cell, which can cost more than on a wide face at this coverage. Only a metal atom that is added, bare or in a complex, may bond to spectators, and not if one of its ligands is their like. Any other bond to one counts as another species, and so as another step. Whether such a layer would form, or last at a process's temperature, isn't tested here. Each reactant and product is at its lowest found, in a cell of its own with the whole layer.", "the_layer_alone_in_rev-vdW-DF2": {"copies_by_their_bonds": {"F to 1 Ir": 14}}, "search": "The learned potential PET-MAD began 18 scans and 40 guesses with the bonds half made, tried tops in 96 further arrangements of the spectators, and refined the lowest. DFT tried 2 of its lowest paths, and a lower one may exist. Moves between sites, of the spectators too, are taken to be faster than the step.", "known_errors": ["Against 15 barriers of small molecules on Ru, Rh, Ir and NiAl, derived from measurements (three are those of functionals that match molecular beams, one of them RPBE), the mean absolute error was 0.41 eV (46% of the mean size) in rev-vdW-DF2, 0.50 (55%) in r²SCAN+rVV10, 0.35 (39%) in optB88-vdW and 0.16 (18%) in RPBE. On average rev-vdW-DF2 put the 7 from the gas 0.56 eV (77%) too low, the 5 splittings on the surface 0.29 eV (31%) too low and the 3 recombinations 0.28 eV (22%) too high. In rev-vdW-DF2, 29 differences between them of over 0.2 eV (0.87 on average) were 58% off, and 86% had the right sign. So rev-vdW-DF2 missed our pass mark (0.2 eV and 25%, with differences under 50% off and 85% right in sign). RPBE met it. Trends between faces are barely tested. No measured case had a halogen, a precursor or a large ligand, or was on Mo or a silicide.", "That check is of clean faces. Among spectators only two values were checked, water's binding among O on Ru and CO's barrier to burning among O on Rh (with 0.44 of a layer, against the measured 0.5), and the mean absolute error was 0.18 eV (20% of the mean size) in rev-vdW-DF2, 0.33 (37%) in r²SCAN+rVV10, 0.18 (21%) in optB88-vdW and 0.27 (30%) in RPBE. These are too few for a pass.", "A lower arrangement may exist. A fragment that is no step's reactant has seldom had such a start.", "Of 161 random states and tops on covered faces, a search twice as long from another seed found one lower by over 0.1 eV for 29 (18%), by 1.12 eV at most, and only a higher one for 25. It found one for 1 of the 2 that had none.", "In 14 random cases with no spin in the narrower cells, VASP's r²SCAN+rVV10 gave the saddles' heights over their two ends within 0.008 eV of this program's on average (1.0% of their mean size), and 0.04 eV at worst."], "outcome": "The top is a saddle that was converged on DFT's forces, with a negative curvature along its mode. DFT relaxations from its two sides gave the structures before and after it. Those could stop at 0.05 eV/Å, so either may be a shelf and no true minimum. The saddle's mode hardly changes the reacting C–H distance, so it's mainly another motion, such as a turn, a slide or an approach to the slab.", "top_above_the_reactants_eV": {"covered": {"rev-vdW-DF2": 2.04, "r²SCAN+rVV10": 2.33, "optB88-vdW": 2.0, "RPBE": 1.62, "range": "0.71 eV, 36% of their mean size (0.33 eV without RPBE)"}, "clean": {"rev-vdW-DF2": 1.14, "r²SCAN+rVV10": 1.06, "optB88-vdW": 1.25, "RPBE": 1.23}}, "top_above_the_products_eV": {"covered": {"rev-vdW-DF2": 1.7, "r²SCAN+rVV10": 1.98, "optB88-vdW": 1.69, "RPBE": 1.6, "range": "0.38 eV, 22% of their mean size (0.29 eV without RPBE)"}, "clean": {"rev-vdW-DF2": 0.93, "r²SCAN+rVV10": 0.75, "optB88-vdW": 1.06, "RPBE": 1.51}}, "reaction_energy_eV": {"covered": {"rev-vdW-DF2": 0.34, "r²SCAN+rVV10": 0.34, "optB88-vdW": 0.31, "RPBE": 0.02, "range": "0.32 eV, 127% of their mean size (0.03 eV without RPBE)", "signs": "too near zero to tell"}, "clean": {"rev-vdW-DF2": 0.2, "r²SCAN+rVV10": 0.31, "optB88-vdW": 0.19, "RPBE": -0.28}}, "rise_of_the_top_from_the_clean_face_eV": {"rev-vdW-DF2": 0.23, "r²SCAN+rVV10": 0.49, "optB88-vdW": 0.08, "RPBE": 0.2, "range": "0.41 eV, 164% of their mean size (0.41 eV without RPBE)", "signs": "agree"}, "rates": {"about": "By transition-state theory, at kT/h over the highest in free energy of the top and the two sides, with no tunnelling, diffusion or count of equivalent paths. Where two fragments meet, a constant is per site, and is to be multiplied by both coverages. The adsorbate's atoms vibrate harmonically on a rigid slab, with imaginary modes and those under 50 cm⁻¹ raised to that, which understates the entropy of what is loosely bound. They leave out the layer's own vibrations and the entropy of its arrangements.", "°C": [200, 300, 400], "forward": {"rev-vdW-DF2_zero_point_change_to_the_top_eV": -0.09, "rev-vdW-DF2_prefactor_over_the_top_at_300_°C_per_s": "1.2e+14", "log10_rate_constant_per_s": {"rev-vdW-DF2": [-6.8, -3.0, -0.4], "r²SCAN+rVV10": [-9.9, -5.6, -2.6], "optB88-vdW": [-6.4, -2.7, -0.1], "RPBE": [-2.3, 0.6, 2.7], "range": [7.6, 6.2, 5.3], "range_without_RPBE": [3.5, 2.9, 2.5]}}, "backward": {"rev-vdW-DF2_zero_point_change_to_the_top_eV": 0.03, "rev-vdW-DF2_prefactor_over_the_top_at_300_°C_per_s": "4.0e+12", "log10_rate_constant_per_s": {"rev-vdW-DF2": [-5.8, -2.6, -0.3], "r²SCAN+rVV10": [-8.8, -5.1, -2.4], "optB88-vdW": [-5.7, -2.5, -0.2], "RPBE": [-4.7, -1.7, 0.4], "range": [4.1, 3.4, 2.8], "range_without_RPBE": [3.1, 2.6, 2.2]}}}, "in_rev-vdW-DF2": {"apart": {"HCOO*": "O to 1 Ir (×2)", "H*": "H to 1 Ir", "CO2*": "O to 1 Ir"}, "along_the_path": {"before": {"eV_against_the_top_on_the_structures_mesh": -0.18, "parting_C2–H3_Å": 1.1, "bonded": "O to 1 Ir"}, "top": {"eV_against_the_top_on_the_structures_mesh": 0.0, "parting_C2–H3_Å": 1.1, "bonded": "O to 1 Ir"}, "after": {"eV_against_the_top_on_the_structures_mesh": -1.59, "parting_C2–H3_Å": 2.62, "bonded": "O to 1 Ir; H to 1 Ir"}}, "at_the_top": {"bonds_to_the_slab_Å": {"O1–Ir(s)": [1.92]}, "own_bonds_Å": {"O1–C2": 1.39, "C2–H3": 1.1, "C2–O4": 1.19}, "bader_charge_e": -0.16, "bader_charges_e": {"O1": -0.85, "C2": 1.5, "H3": 0.18, "O4": -0.98}, "work_function_eV": {"the_layer_alone": 8.56, "with_it": 8.38}, "wavenumbers_cm-1": "121i 35 109 162 200 304 618 778 928 1252 1704 2992", "to_the_nearest_spectators_Å": ["H3–F(l) 2.01", "O1–F(l) 2.59", "O1–F(l) 2.64"], "structure_Å": "O1 0.00 0.00 1.95; C2 -0.48 -0.06 3.25; H3 -1.56 0.15 3.32; O4 0.27 -0.28 4.14; Ir(s) -0.21 0.01 0.04; F(l) -2.97 0.02 1.89; F(l) 2.58 -0.01 1.87; F(l) 1.15 2.37 1.89"}}, "notes": ["CO2* is bound differently on the clean face (no bond to the slab), so the two faces' values are of unlike states."], "run_times": ["a search for a fragment's layers with the learned potential PET-MAD (118 atoms): 2,085 s on 16 vCPUs (AMD EPYC).", "anneals by molecular dynamics, and relaxations with a learned potential, and not DFT (110 atoms): 94 s on one shared H100.", "relaxations with a learned potential, and not DFT (110 atoms): 1 s on one shared H100.", "rev-vdW-DF2 relaxation of a slab in our DFT code, 4 runs (110 atoms): 66 to 93 s each on 16 vCPUs (AMD EPYC).", "rev-vdW-DF2 single point on a slab in our DFT code, with a search for lower electronic states, 3 runs (110 to 114 atoms): 64 to 904 s each on 16 vCPUs (AMD EPYC, Intel Xeon).", "a search for a fragment's poses with the learned potential PET-MAD (100 atoms): 821 s on 16 vCPUs (AMD EPYC).", "a search for a step's saddles with the learned potential PET-MAD, 2 runs (100 to 114 atoms): 1,714 to 3,260 s each on 16 vCPUs (AMD EPYC, Intel Xeon).", "a search for a fragment's poses among spectators with the learned potential PET-MAD (114 atoms): 333 s on 16 vCPUs (Intel Xeon).", "rev-vdW-DF2 search for a saddle and its ends in our DFT code, with the learned potential PET-MAD choosing the steps (114 atoms): 960 s on 16 vCPUs (AMD EPYC).", "r²SCAN+rVV10 single point on a slab in our DFT code, with a search for lower electronic states, 2 runs (110 to 114 atoms): 309 to 404 s each on 16 vCPUs (AMD EPYC, Intel Xeon).", "optB88-vdW single point on a slab in our DFT code, with a search for lower electronic states, 2 runs (110 to 114 atoms): 61 to 104 s each on 16 vCPUs (AMD EPYC).", "RPBE single point on a slab in our DFT code, with a search for lower electronic states, 2 runs (110 to 114 atoms): 54 to 299 s each on 16 vCPUs (AMD EPYC, Intel Xeon).", "rev-vdW-DF2 force constants of an adsorbate by finite differences in our DFT code (114 atoms): 711 s on 16 vCPUs (AMD EPYC)."]}